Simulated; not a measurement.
{"formula": "Na2LaIrO6", "space_group": "P2_1/c", "property": "relaxed structure and formation energy", "method": {"name": "r²SCAN", "program": "Our DFT code, and our DFT code for spin–orbit coupling, in r²SCAN's locally collinear form", "known_error": "On oxides and halides in our tests, it missed measured formation enthalpies by 0.07 eV per atom and volumes by 1% on average. Its competing phases and elements may have used any of our builds. Put on one zero, their energies agreed within 0.13 meV per atom in nine of ten, but about one magnetic run in fifty ended in another state."}, "notes": ["A learned potential took the relaxation's first steps, and DFT finished it. No distortion of lower symmetry was looked for, except any that an order of spins or orbitals brings, so the crystal may be unstable against one.", "The values with spin–orbit coupling rest on a further run, with no atom moved and the spins started along c. All the others leave it out. In our tests on six compounds, our DFT code and VASP differed by 0.01 eV per atom on average in the coupling's effect on the formation energy.", "The hull is built from a list of measured and predicted phases of these elements, in the same method. Most of those were relaxed by a learned potential and then loosely by DFT, which in a few left the potential's cell as it was.", "In our tests the cohesive energies of 22 transition metals missed by 0.4 eV per atom on average, and a compound carries its elements' errors in proportion.", "A label such as O1 counts that element's sites, in the structure's order.", "The formation energy is relative to bcc Na, double hcp La, fcc Ir and O₂ molecules.", "Our list of phases has no other structure of this formula, so none was compared.", "Its two gaps alone don't show whether spin–orbit coupling has inverted the bands.", "Without a U, r²SCAN can turn an insulating oxide or halide with moments into a metal.", "The magnetic orders were compared without spin–orbit coupling, which is strong on Ir, and can change which is lowest.", "r²SCAN can give a metal moments that are too large, or that the real one lacks, and can choose the wrong order."], "caution": "Some of these results are doubtful; see the notes after them.", "values": {"formation_energy_eV_per_atom": -1.765, "energy_above_hull_meV_per_atom": 85, "cohesive_energy_eV_per_atom": 4.79, "band_gap_eV": 0.0, "states_at_fermi_level_per_eV_per_atom": 0.34, "unenhanced_sommerfeld_coefficient_mJ_per_K2_per_mol_of_atoms": 0.81, "density_g_per_cm3": 5.84, "volume_Å3_per_atom": 13.46, "magnetic_order": "antiferromagnetic", "kind_of_order_is_decided_in_this_method": true, "net_moment_μB_per_formula_unit": 0.0, "formation_energy_with_spin_orbit_eV_per_atom": -1.778, "band_gap_with_spin_orbit_eV": 0.07, "dimensions_of_bonding": 3, "is_polar": false, "nearest_neighbours_Å": {"Ir–O": 1.89, "La–O": 2.34, "Na–O": 2.36}, "neighbours": {"Na": "8 O at 2.36 to 3.02 Å [1 more O at 3.41 Å]", "La": "6 O (2 at 2.34, 2 at 2.39 and 2 at 2.42 Å) [LaO₆ octahedron, angles 84 to 96°]", "Ir": "6 O (2 at 1.89 and 4 at 1.90 Å) [IrO₆ octahedron]", "O1": "1 Ir at 1.89 Å, 2 Na at 2.38 and 2.50 Å and 1 La at 2.39 Å", "O2": "1 Ir at 1.90 Å, 1 La at 2.34 Å and 3 Na (1 at 2.36, 1 at 2.71 and 1 at 2.92 Å)", "O3": "1 Ir at 1.90 Å, 3 Na (1 at 2.39, 1 at 2.60 and 1 at 3.02 Å) and 1 La at 2.42 Å"}, "shortest_distances_of_other_pairs_Å": {"Na–La": 3.32, "Na–Ir": 3.36, "Na–Na": 3.94}, "lowest_mixture_of_other_formulas": [{"formula": "Na4IrO5", "space_group": "P-1", "share_of_atoms": 0.5, "formation_energy_eV_per_atom": -1.471, "structure_is_by_analogy": true}, {"formula": "La2IrO6", "space_group": "P2_1/c", "share_of_atoms": 0.45, "formation_energy_eV_per_atom": -2.475, "structure_is_from": "Alexandria"}, {"formula": "O2", "space_group": "C2/m", "share_of_atoms": 0.05, "formation_energy_eV_per_atom": -0.028, "structure_is_from": "the Materials Project"}], "energy_above_that_mixture_meV_per_atom": 85}, "structure": {"cell": {"a": 5.657, "b": 5.869, "c": 9.82, "beta": 124.37}, "sites": [["Na", "4e", 0.2633, 0.0484, 0.7456], ["La", "2a", 0, 0, 0], ["Ir", "2d", 0.5, 0, 0.5], ["O", "4e", 0.1717, 0.0478, 0.2837], ["O", "4e", 0.2836, 0.678, 0.0535], ["O", "4e", 0.406, 0.2355, 0.0708]], "relaxed_in": "r²SCAN", "before_relaxation": {"source": "a calculated one from the Alexandria database", "space_group": "P2_1/c", "cell": {"a": 5.735, "b": 5.916, "c": 9.974, "beta": 124.41}, "sites": [["Na", "4e", 0.2591, 0.0435, 0.7465], ["La", "2a", 0, 0, 0], ["Ir", "2d", 0.5, 0, 0.5], ["O", "4e", 0.1781, 0.0416, 0.2802], ["O", "4e", 0.2761, 0.6763, 0.0487], ["O", "4e", 0.3955, 0.2312, 0.0625]]}}, "notes_on_the_results": {"notes": ["The states at the Fermi level are averaged over about 0.1 eV. Its bands overlap so little that this average may be what gives it most of them, so they and the Sommerfeld coefficient are only rough.", "Through its 8 O, Na shares faces with 1 La and 1 Ir, edges with 4 Na, 2 La and 2 Ir, and corners with 6 Na, 1 La and 1 Ir. Through its 6 O, La shares faces with 2 Na, edges with 4 Na, and corners with 2 Na and 6 Ir. Through its 6 O, Ir shares faces with 2 Na, edges with 4 Na, and corners with 2 Na and 6 La.", "Any gap is under 0.05 eV, as the valence and conduction bands touch or nearly do.", "The run with the coupling has a gap of 0.07 eV, and the ground state has none without it, where one under 0.05 eV counts as none. With the coupling, single spins ended up to 78° from their starting order and axis, so its changes include that.", "With spin–orbit coupling, Ir's spin density can point many ways within each atom, and r²SCAN has no unique form for that. The run with it takes the locally collinear form, which follows the spin's direction at each point. The gap and Ir's spin can depend strongly on that choice, and on the code. The projected form, which is our DFT code's default and takes only the spin along one axis, tends to give narrower gaps, and the multicollinear form wider ones. None is known to be the most accurate. We haven't tested this form's energies or densities of states against another code."]}, "run_times": {"relaxation_and_ground_state": ["The learned potential PET-MAD, first guess at the structure, which DFT may not use (20 atoms): 12 s on 4 vCPUs (Intel Xeon).", "Our DFT code, r²SCAN single point, 2 runs (20 atoms): 26 s (36 k-points, spin-polarised) and 33 s (96 k-points, light settings) on 4 vCPUs (Intel Xeon).", "Our DFT code, r²SCAN single point, 12 runs (spin-polarised): from 12 s (20 atoms, 96 k-points, light settings) to 2.0 min (40 atoms, 168 k-points) on 16 vCPUs (Intel Xeon), summing to 7.1 min.", "Our DFT code, r²SCAN relaxation, 2 runs (spin-polarised): 33 s (20 atoms, 150 k-points, 7 steps) and 2.5 min (40 atoms, 168 k-points, 6 steps) on 16 vCPUs (Intel Xeon).", "Our DFT code, r²SCAN single point with band energies (40 atoms, 168 k-points, bands at 139 k-points, spin-polarised): 5.7 min on 16 vCPUs (Intel Xeon).", "Our DFT code, r²SCAN single point (40 atoms, 45 k-points, with the density of states on a finer mesh, spin-polarised): 2.0 min on 16 vCPUs (Intel Xeon).", "Our DFT code, r²SCAN+SOC single point (40 atoms, 45 k-points, with the density of states on a finer mesh): 11 min on 16 vCPUs (Intel Xeon).", "Our DFT code, r²SCAN+SOC single point with band energies (40 atoms, 45 k-points, bands at 14 k-points, with a search for the band edges over many further k-points): 15 min on 16 vCPUs (Intel Xeon).", "Together these used 12 vCPU-hours."]}}